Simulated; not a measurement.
{"step": "SiCl3N(C(CH3)(NCH3))(CH3)* → Me-amd* + SiCl3*", "abbreviations": {"Me-amd": "N,N'-dimethylacetamidinate, C4H9N2"}, "face": "CoSi₂(110)", "about": "Part of a network of reactions for the thermal atomic layer deposition of CoSi2 on itself. The slab was cut from the crystal at rev-vdW-DF2's lattice (a = 5.349 Å), and is 7.6 Å thick, with its lowest 60% of atoms held and Co and Si outermost. In rev-vdW-DF2 its surface energy is 16% above that of the lowest face that was tried, (111), at chemical potentials midway between those of the film's equilibria with its two neighbouring solids. In rev-vdW-DF2's tests of this slab with Cl, CO and an adatom, a finer k-mesh than the energies' moved an energy of adsorption by up to 0.03 eV (1.8%), a wider cell (where the site was the same) by 0.02 eV (1.3%), and more held layers by 0.03 eV (1.8%), where the percentages are of those energies' mean size.", "method": "Plane-wave PAW DFT in our DFT code. rev-vdW-DF2 made the structures and vibrations, from starts that learned potentials proposed, and r²SCAN+rVV10, optB88-vdW and RPBE are single points on those structures. optB88-vdW is close kin to rev-vdW-DF2, so their agreement shows little, and RPBE has no dispersion, so it binds large fragments too weakly. A star marks what is adsorbed. Each fragment is alone in its cell on a clean face, where a film that grows is crowded and rough. Energies are electronic, with no zero-point energy unless they say so. The slab is Co40Si80, with its lowest 72 atoms held, in a cell of 1.62 nm² by 27.5 Å, with a dipole correction. Its k-mesh is 2×2 shifted for structures and 2×2 shifted for energies, which are extrapolated from a Gaussian smearing of 0.2 eV. Each energy had a search for lower electronic states. rev-vdW-DF2's also tested for a magnet, and the other methods have spin only where it found one. Wavenumbers are with the slab held still, so by the reduced mass the stretch of a bond to one of its atoms is too low, by up to about half where that atom is much the lighter. Reactants and products are each at their lowest found, and apart, from runs that aren't among those timed here. For a metal complex that any cycle doses, a whole silane, H2, O2, O3 and N2O, that is only among the forms in which it lands from the gas. Free molecules and solids were relaxed in rev-vdW-DF2 too, in cells and meshes of their own, and each method has one cutoff for them and the slab. Atoms count as bonded within 1.22 times the sum of their covalent radii plus 0.1 Å, and hollows of different stacking aren't told apart.", "search": "The learned potential PET-MAD began 36 scans and 80 guesses with the bonds half made, and refined the lowest, which it also tried at 24 other places. Another learned potential climbed from 32 copies of the lowest tops. DFT tried 1 of the lowest paths, and a lower one may exist. Moves between sites and conformers are taken to be faster than the step. One calculator jumped between all these structures, which is the likely cause of any warning on its trajectory's energy.", "known_errors": ["Against 15 barriers of small molecules on Ru, Rh, Ir and NiAl, derived from measurements (three are those of functionals that match molecular beams, one of them RPBE), the mean absolute error was 0.41 eV (46% of the mean size) in rev-vdW-DF2, 0.50 (55%) in r²SCAN+rVV10, 0.35 (39%) in optB88-vdW and 0.16 (18%) in RPBE. On average rev-vdW-DF2 put the 7 from the gas 0.56 eV (77%) too low, the 5 splittings on the surface 0.29 eV (31%) too low and the 3 recombinations 0.28 eV (22%) too high. In rev-vdW-DF2, 29 differences between them of over 0.2 eV (0.87 on average) were 58% off, and 86% had the right sign. So rev-vdW-DF2 missed our pass mark (0.2 eV and 25%, with differences under 50% off and 85% right in sign). RPBE met it. Trends between faces are barely tested. No measured case had a halogen, a precursor or a large ligand, or was on Mo or a silicide.", "A random 162 steps were searched again on PET-MAD alone, about three times as hard and from another seed. In rev-vdW-DF2 its top was over 0.1 eV lower (about 14% of a typical barrier) in 24, and that much higher in 11. Only 10 of the lower ones were converged saddles that lead to the products, and those were at most 0.5 eV lower.", "As a test of the program alone, VASP made r²SCAN+rVV10 single points on the same structures for 1099 steps of smaller fragments without spin. Its barriers differed from our DFT code's by a mean 0.004 eV (0.6% of their mean size), and by at most 0.03."], "outcome": "The top is a saddle that was converged on DFT's forces, with a negative curvature along its mode. DFT relaxations from its two sides gave the structures before and after it. Those could stop at 0.05 eV/Å, so either may be a shelf and no true minimum. The saddle's mode hardly changes the reacting N–Si distance, so it's mainly another motion, such as a turn, a slide or an approach to the slab.", "top_above_the_reactants_eV": {"rev-vdW-DF2": 0.62, "r²SCAN+rVV10": 0.54, "optB88-vdW": 0.73, "RPBE": 1.63, "range": "1.09 eV, 124% of their mean size (0.19 eV without RPBE)"}, "top_above_the_free_molecule_eV": {"rev-vdW-DF2": -0.11, "r²SCAN+rVV10": -0.36, "optB88-vdW": -0.14, "RPBE": 2.09, "range": "2.45 eV, 363% of their mean size (0.25 eV without RPBE)", "signs": "differ, but only by RPBE's"}, "reaction_energy_eV": {"rev-vdW-DF2": -1.52, "r²SCAN+rVV10": -1.62, "optB88-vdW": -1.45, "RPBE": -1.06, "range": "0.56 eV, 40% of their mean size (0.17 eV without RPBE)", "signs": "agree"}, "rates": {"about": "By transition-state theory, at kT/h over the highest in free energy of the top and the two sides, with no tunnelling, diffusion or count of equivalent paths. Where two fragments meet, a constant is per site, and is to be multiplied by both coverages. The adsorbate's atoms vibrate harmonically on a rigid slab, with imaginary modes and those under 50 cm⁻¹ raised to that, which understates the entropy of what is loosely bound.", "°C": [200, 300, 400], "forward": {"rev-vdW-DF2_zero_point_change_to_the_top_eV": -0.05, "rev-vdW-DF2_prefactor_over_the_top_at_300_°C_per_s": "9.9e+10", "log10_rate_constant_per_s": {"rev-vdW-DF2": [5.0, 6.0, 6.8], "r²SCAN+rVV10": [5.8, 6.7, 7.3], "optB88-vdW": [3.8, 5.0, 5.9], "RPBE": [-5.8, -2.9, -0.8], "range": [11.6, 9.6, 8.1], "range_without_RPBE": [2.0, 1.7, 1.4]}}, "backward": {"rev-vdW-DF2_zero_point_change_to_the_top_eV": -0.03, "rev-vdW-DF2_prefactor_over_the_top_at_300_°C_per_s": "6.2e+10", "log10_rate_constant_per_s": {"rev-vdW-DF2": [-11.7, -7.8, -5.0], "r²SCAN+rVV10": [-11.9, -7.9, -5.2], "optB88-vdW": [-12.1, -8.1, -5.3], "RPBE": [-17.5, -12.6, -9.1], "range": [5.8, 4.8, 4.1], "range_without_RPBE": [0.4, 0.3, 0.3]}}, "from_the_gas": {"about": "Of an ideal gas that is trapped at every collision, and then either leaves or takes this step, on 15 sites a nm².", "collisions_per_site_and_s_at_10_Pa": [5400.0, 5000.0, 4600.0], "log10_chance_per_collision": {"rev-vdW-DF2": [-7.2, -7.3, -7.4], "r²SCAN+rVV10": [-4.5, -5.1, -5.5], "optB88-vdW": [-6.9, -7.0, -7.1], "RPBE": [-30.6, -26.6, -23.8], "range": [26.1, 21.5, 18.3], "range_without_RPBE": [2.7, 2.2, 1.9]}}}, "in_rev-vdW-DF2": {"apart": {"SiCl3N(C(CH3)(NCH3))(CH3)*": "N to 1 Co", "Me-amd*": "N to 1 Co; N to 1 Si", "SiCl3*": "Si to 1 Co"}, "along_the_path": {"before": {"eV_against_the_top_on_the_structures_mesh": -0.5, "parting_N11–Si16_Å": 1.73, "bonded": "N to 1 Co and 1 Si; C to 1 Co"}, "top": {"eV_against_the_top_on_the_structures_mesh": 0.0, "parting_N11–Si16_Å": 1.85, "bonded": "N to 1 Co and 1 Si; C to 1 Co; N to 1 Si"}, "after": {"eV_against_the_top_on_the_structures_mesh": -0.88, "parting_N11–Si16_Å": 2.93, "bonded": "N to 1 Co and 1 Si; C to 1 Co; N to 1 Si; Si to 1 Si; Cl to 1 Co (×2)"}}, "at_the_top": {"bonds_to_the_slab_Å": {"N5–Si(s)": [1.89], "N5–Co(s)": [2.01], "C6–Co(s)": [1.96], "N11–Si(s)": [2.1]}, "own_bonds_Å": {"C1–N5": 1.48, "N5–C6": 1.44, "C6–C7": 1.51, "C6–N11": 1.53, "N11–C12": 1.5, "N11–Si16": 1.85, "Si16–Cl17": 2.07, "Si16–Cl18": 2.09, "Si16–Cl19": 2.1}, "bader_charge_e": -0.94, "bader_charges_e": {"C1": 0.3, "N5": -1.29, "C6": 0.41, "C7": 0.03, "N11": -1.44, "C12": 0.23, "Si16": 2.69, "Cl17": -0.72, "Cl18": -0.71, "Cl19": -0.72}, "work_function_eV": {"clean": 5.1, "with_it": 4.43}, "d_band_centre_of_the_bonded_atoms_when_clean_eV": -1.15, "largest_move_of_a_slab_atom_Å": 0.21, "wavenumbers_cm-1": "127i 45 57 81 90 107 124 140 142 156 172 205 214 228 249 260 297 307 330 351 399 417 439 474 512 545 584 637 706 818 910 1013 1027 1068 1082 1084 1126 1132 1189 1361 1375 1396 1408 1415 1418 1424 1429 1449 2898 2924 2930 2998 3000 3011 3019 3038 3049", "structure_Å": "C1 0.00 0.00 2.42; H2 0.66 -0.71 1.90; H3 0.60 0.89 2.66; H4 -0.36 -0.47 3.35; N5 -1.15 0.32 1.56; C6 -2.04 1.37 1.96; C7 -1.56 2.27 3.08; H8 -0.55 2.63 2.86; H9 -1.57 1.76 4.06; H10 -2.21 3.16 3.15; N11 -3.50 0.91 2.09; C12 -3.58 -0.40 2.83; H13 -4.63 -0.67 3.00; H14 -3.05 -0.32 3.79; H15 -3.13 -1.18 2.20; Si16 -4.80 2.01 2.83; Cl17 -6.65 1.08 2.92; Cl18 -4.90 4.09 2.66; Cl19 -4.30 1.93 4.87; Co(s) -1.38 1.72 0.14; Si(s) -1.56 -0.67 0.00; Si(s) -3.63 0.75 0.00"}}, "notes": ["SiCl3N(C(CH3)(NCH3))(CH3)* is taken as it lands from the gas, with no full bond from its Si to the slab. A form with one may be much lower, and may be the one in which it lands on another face.", "Whatever has over nine atoms other than H is in a wider cell than the rest. Each energy is taken against its own cell's clean slab.", "In RPBE the reactant lies above the free molecule at this structure, so that method's rates here mean little."], "run_times": ["a search for a fragment's poses with the learned potential PET-MAD (139 atoms): 2,121 s on 16 vCPUs (AMD EPYC).", "a search for a step's saddles with the learned potential PET-MAD (139 atoms): 7,394 s on 16 vCPUs (Intel Xeon).", "rev-vdW-DF2 search for a saddle and its ends in our DFT code, with the learned potential PET-MAD choosing the steps (139 atoms): 1,118 s on 16 vCPUs (AMD EPYC).", "rev-vdW-DF2 relaxation of a slab in our DFT code (120 atoms): 55 s on 16 vCPUs (AMD EPYC).", "rev-vdW-DF2 single point on a slab in our DFT code, with a search for lower electronic states, 3 runs (120 to 139 atoms): 70 to 412 s each on 16 vCPUs (AMD EPYC, Intel Xeon).", "r²SCAN+rVV10 single point on a slab in our DFT code, with a search for lower electronic states, 2 runs (120 to 139 atoms): 239 to 313 s each on 16 vCPUs (AMD EPYC, Intel Xeon).", "optB88-vdW single point on a slab in our DFT code, with a search for lower electronic states, 2 runs (120 to 139 atoms): 33 to 179 s each on 16 vCPUs (AMD EPYC, Intel Xeon).", "RPBE single point on a slab in our DFT code, with a search for lower electronic states, 2 runs (120 to 139 atoms): 49 to 96 s each on 16 vCPUs (AMD EPYC, Intel Xeon).", "searches for saddles and their ends with a learned potential, and not DFT (139 atoms): 14 s on one shared H100.", "rev-vdW-DF2 force constants of an adsorbate by finite differences in our DFT code, 4 runs (139 atoms): 582 to 2,143 s each on 16 vCPUs (AMD EPYC, Intel Xeon)."]}